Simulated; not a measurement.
{"formula": "CsTlTiO3", "space_group": "Cmcm", "property": "refractive index and optical absorption", "method": {"name": "r²SCAN by independent particles, moved to HSE06's gap, without excitons, local fields, phonons or spin–orbit coupling", "program": "dft", "known_error": "In our tests on 54 crystals with direct gaps over 1.2 eV, it missed the refractive index measured below the gap by 3% on average, while Abbe numbers were about a quarter too high, and absorption near the edge was often only half the measured."}, "notes": ["If p, d or f levels of Tl form a band edge, spin–orbit coupling mixes them, which can brighten a weak or forbidden transition, though not one that parity forbids, and can shrink the spread between polarisations.", "The onsets share the error of HSE06's gap. In our tests on 35 oxides of early transition metals to which it gave over 4 eV, HSE06's gap was always wider than the measured one, mostly an edge of absorption, by 1.0 eV on average.", "Coordinates of k are in the reciprocal axes of the conventional cell.", "The remaining notes are on the crystal's structure and ground state.", "In a wide-gap oxide of Ti, V, Nb, Ta, Mo or W, the gap in r²SCAN is typically 0 to 15% below the measured edge of absorption, by our tests."], "caution": "Some of these results are doubtful; see the notes after them.", "values": {"refractive_index_at_long_wavelengths": 2.0, "electronic_permittivity": 4.01, "refractive_index_at_589_nm": 2.06, "refractive_index_at_589_nm_by_polarisation": {"along a": 2.07, "along b": 2.07, "along c": 2.04}, "birefringence_at_long_wavelengths": 0.034, "birefringence_at_589_nm": 0.036, "abbe_number": 24, "onset_of_direct_absorption_at_1_per_μm_eV": 4.47, "onset_above_band_gap_eV": 0.43, "onset_of_direct_absorption_at_10_per_μm_eV": 4.72, "direct_absorption_at_589_nm_per_μm": 0, "efficiency_of_an_ideal_solar_cell_0.5_μm_thick_by_direct_absorption_percent": 0.0}, "structure": {"cell": {"a": 5.77, "b": 15.424, "c": 5.459}, "sites": [["Cs", "4c", 0, 0.2448, 0.25], ["Tl", "4c", 0, 0.5852, 0.25], ["Ti", "4c", 0, 0.9579, 0.25], ["O", "4c", 0, 0.8452, 0.25], ["O", "8e", 0.2179, 0, 0]], "relaxed_in": "r²SCAN", "starting_structure": "a guess, made by putting other elements into another crystal's structure, and relaxing or resizing it with learned potentials"}, "ground_state": {"method": "r²SCAN", "program": "dft", "energy_above_hull_meV_per_atom": 2, "magnetic_order": "none"}, "notes_on_the_results": {"notes": ["Every transition is moved up by 0.81 eV, which makes the least direct gap 4.45 eV, as in HSE06. The band gap in HSE06 is 4.04 eV, and without phonons nothing is absorbed between the two.", "The transition across r²SCAN's least direct gap, at a point near k = (0.44, 0, 0), is weak: its Kane energy 2|p|²/m is 0.03 eV, as a mean over polarisations (0.00 along a, 0.08 along b and 0.00 along c). The first transition at that point whose mean Kane energy is 1 eV or more lies 1.90 eV higher.", "Some polarisation reaches 1 per μm at 4.46 eV, and at 4.70 eV all of them do, a spread of 0.24 eV. By axis, it is first reached at 4.49 eV along a, 4.46 eV along b and 4.70 eV along c.", "Up to 11 eV, the mean ε₂, smoothed by 0.1 eV, has peaks of 6.6 at 7.5 eV and 6.0 at 8.3 eV.", "Spin–orbit coupling, which is left out, narrows the least direct gap by 0.12 eV, and may move the onsets by as much."]}, "run_times": {"this_property": ["HSE06 single point with band energies (12 atoms, 24 k-points, bands at 4 k-points): 19 s on 16 vCPUs (Intel Xeon).", "r²SCAN single point with independent-particle optics (12 atoms, 75 k-points, 109 bands, k·p interpolation between the k-points): 58 s on 4 vCPUs (Intel Xeon).", "r²SCAN single point with independent-particle optics (12 atoms, 75 k-points, 1 k-point for the optics, 35 empty bands): 33 s on 4 vCPUs (Intel Xeon).", "Together these used 11 vCPU-minutes."]}}